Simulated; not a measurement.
{"formula": "Zr4MoAl3", "space_group": "P4/mmm", "property": "orbital make-up of the electronic states", "method": {"name": "r²SCAN, with Löwdin's projections of the states", "program": "our DFT code", "known_error": "In our tests on 61 crystals, our DFT code and VASP agreed within 0.05 eV on a centre and 1 point on a share nine times in ten, but another choice of orbitals often changes a share by 10 to 60% of itself, and typically moves a centre by 0.1 eV, or by 0.3 for an early metal's d and 0.7 for a metal's p."}, "notes": ["Our DFT code projects the states on free atoms' orbitals, made orthogonal by Löwdin's method, and our own script averages over energy, so counts and shares are approximate.", "A shell's centre is the mean energy of the middle 80% of its filled states, over all its element's atoms, and its marks are the means around their 10% and 90% points. Its count includes its share of the bonds, so a formally empty shell has one too.", "Energies are from the Fermi level, and states are counted down to −17 eV. A shell may have gaps between its marks, so its centre is a mean and needn't be a level. Weight in a distant band can pull a mark far out, and the centre too.", "Densities of states are of both spins, and are converged to about 5%, except beside narrow peaks and in dips. Those at the Fermi level are averaged over about 0.1 eV, so beside a steep edge they take in its tail.", "The rest of the states lies in shells that aren't named, such as most elements' outer s, or in no orbital, as between the atoms. Most metals' empty p shells aren't projected on, so their neighbours' counts and shares take in part of that weight."], "values": {"filled_shells": {"Zr 4d": {"electrons_per_atom": 3.2, "centre_eV": -1.89, "lower_mark_eV": -4.5, "upper_mark_eV": -0.4}, "Mo 4d": {"electrons_per_atom": 5.4, "centre_eV": -1.51, "lower_mark_eV": -3.0, "upper_mark_eV": -0.5}, "Al 3p": {"electrons_per_atom": 2.2, "centre_eV": -2.65, "lower_mark_eV": -5.5, "upper_mark_eV": -0.8}}, "states_at_the_fermi_level_per_eV_per_atom": 0.55, "mean_states_per_eV_per_atom_in_ranges_from_the_fermi_level": {"−1.5 to 0 eV": 0.93, "−0.3 to 0 eV": 0.77, "0 to 0.3 eV": 0.4, "0 to 1.5 eV": 0.73}, "shares_at_the_fermi_level_percent": {"Zr 4d": 64, "Al 3p": 16, "Mo 4d": 14, "the rest": 6}, "states_at_the_fermi_level_per_eV_per_atom_of_its_element": {"Zr 4d": 0.7, "Mo 4d": 0.63, "Al 3p": 0.23}}, "structure": {"cell": {"a": 3.493, "c": 12.553}, "sites": [["Zr", "2g", 0, 0, 0.1214], ["Zr", "2g", 0, 0, 0.377], ["Mo", "1c", 0.5, 0.5, 0], ["Al", "1d", 0.5, 0.5, 0.5], ["Al", "2h", 0.5, 0.5, 0.2477]], "relaxed_in": "r²SCAN", "starting_structure": "a calculated one from the Alexandria database"}, "ground_state": {"method": "r²SCAN", "program": "our DFT code", "energy_above_hull_meV_per_atom": 111, "magnetic_order": "none"}, "notes_on_the_results": {"notes": ["Within 1.5 eV of the Fermi level the density of states, per eV and atom and averaged over about 0.1 eV, is highest (1.52) at −1.35 eV. It stays above half of that from −1.88 to −0.78 eV, which reaches beyond those 1.5 eV. Within 1.5 eV of the Fermi level it is lowest (0.38) at +0.15 eV."]}, "run_times": {"this_property": ["Our DFT code, r²SCAN single point with density of states (8 atoms, 300 k-points, 2,166-point k-mesh for the density of states): 7 s on 16 vCPUs (AMD EPYC)."]}}